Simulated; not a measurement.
{"formula": "YZr2Zn6", "space_group": "P6/mmm", "property": "orbital make-up of the electronic states", "method": {"name": "r²SCAN, with Löwdin's projections of the states", "program": "our DFT code", "known_error": "In our tests on 61 crystals, our DFT code and VASP agreed within 0.05 eV on a centre and 1 point on a share nine times in ten, but another choice of orbitals often changes a share by 10 to 60% of itself, and typically moves a centre by 0.1 eV, or by 0.3 for an early metal's d and 0.7 for a metal's p."}, "notes": ["Our DFT code projects the states on free atoms' orbitals, made orthogonal by Löwdin's method, and our own script averages over energy, so counts and shares are approximate.", "A shell's centre is the mean energy of the middle 80% of its filled states, over all its element's atoms, and its marks are the means around their 10% and 90% points. Its count includes its share of the bonds, so a formally empty shell has one too.", "In our tests against measurement (in arXiv:1505.05245 and arXiv:2007.11150), r²SCAN put the d states of Zn and Cd 1.6 to 3.2 eV too high.", "Energies are from the Fermi level, and states are counted down to −17 eV. A shell may have gaps between its marks, so its centre is a mean and needn't be a level. Weight in a distant band can pull a mark far out, and the centre too.", "Densities of states are of both spins, and are converged to about 5%, except beside narrow peaks and in dips. Those at the Fermi level are averaged over about 0.1 eV, so beside a steep edge they take in its tail.", "The rest of the states lies in shells that aren't named, such as most elements' outer s, or in no orbital, as between the atoms. Most metals' empty p shells aren't projected on, so their neighbours' counts and shares take in part of that weight.", "The d shell of Y is wide enough to take in part of the neighbours' states, so its weight in the filled states and at the Fermi level can be too high."], "structure": {"cell": {"a": 7.497, "c": 3.3}, "sites": [["Y", "1a", 0, 0, 0], ["Zr", "2c", "1/3", "2/3", 0], ["Zn", "6k", 0.338, 0, 0.5]], "relaxed_in": "r²SCAN", "starting_structure": "a calculated one from the Alexandria database"}, "values": {"filled_shells": {"Y 4d": {"electrons_per_atom": 2.7, "centre_eV": -2.07, "lower_mark_eV": -5.9, "upper_mark_eV": -0.3}, "Zr 4d": {"electrons_per_atom": 3.6, "centre_eV": -1.58, "lower_mark_eV": -5.3, "upper_mark_eV": -0.2}, "Zn 3d": {"electrons_per_atom": 9.9, "centre_eV": -7.21, "lower_mark_eV": -7.7, "upper_mark_eV": -6.7}}, "states_at_the_fermi_level_per_eV_per_atom": 0.47, "mean_states_per_eV_per_atom_in_ranges_from_the_fermi_level": {"−1.5 to 0 eV": 0.7, "−0.3 to 0 eV": 0.7, "0 to 0.3 eV": 0.53, "0 to 1.5 eV": 0.41}, "shares_at_the_fermi_level_percent": {"Zr 4d": 50, "Y 4d": 20, "Zn 3d": 2, "the rest": 28}, "states_at_the_fermi_level_per_eV_per_atom_of_its_element": {"Y 4d": 0.84, "Zr 4d": 1.08, "Zn 3d": 0.014}}, "ground_state": {"method": "r²SCAN", "program": "our DFT code", "energy_above_hull_meV_per_atom": 39, "magnetic_order": "none"}, "notes_on_the_results": {"notes": ["Within 1.5 eV of the Fermi level the density of states, per eV and atom and averaged over about 0.1 eV, is highest (0.97) at −0.30 eV. It stays above half of that from −1.58 to −0.03 eV, which reaches beyond those 1.5 eV. Within 1.5 eV of the Fermi level it is lowest (0.29) at +1.20 eV."]}, "run_times": {"this_property": ["Our DFT code, r²SCAN single point with density of states (9 atoms, 396 k-points, 2,000-point k-mesh for the density of states): 11 s on 16 vCPUs (AMD EPYC)."]}}